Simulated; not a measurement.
{"formula": "SrCaCd2Pb2", "space_group": "P3m1", "property": "electric field gradients and quadrupole couplings", "method": {"name": "r²SCAN", "program": "dft", "known_error": "In our tests on 74 crystals, 83 quadrupole couplings of various elements lay typically 10% from the measured ones, and within 25% four times in five, though small ones can be far off."}, "notes": ["The gradients are for atoms at rest. Vzz is the tensor's principal value of largest size. A coupling is the size of eQVzz/h, for the isotope's tabulated quadrupole moment Q (Stone, IAEA, INDC(NDS)-0833, 2021). A site's number counts its element's sites in the structure's order.", "Spin–orbit coupling is left out, which can move the gradients at and beside Pb. In our tests it moved some heavy elements' by next to nothing, and Bi's in Bi₂Se₃ by over half.", "We haven't compared a gradient at Pb1 and Pb2 with measurement, so the known error doesn't cover it."], "values": {"sites": {"Sr": {"Vzz_1e21_V_per_m2": 0.53, "asymmetry": 0.0, "isotope": "87Sr", "quadrupole_coupling_size_MHz": 3.9, "highest_NQR_line_MHz": 0.651}, "Ca": {"Vzz_1e21_V_per_m2": 0.11, "asymmetry": 0.0, "Vzz_axis": "along c", "isotope": "43Ca", "quadrupole_coupling_size_MHz": 0.106, "highest_NQR_line_MHz": 0.023}, "Cd1": {"Vzz_1e21_V_per_m2": 3.78, "asymmetry": 0.0}, "Cd2": {"Vzz_1e21_V_per_m2": 6.34, "asymmetry": 0.0}, "Pb1": {"Vzz_1e21_V_per_m2": 3.67, "asymmetry": 0.0}, "Pb2": {"Vzz_1e21_V_per_m2": 8.39, "asymmetry": 0.0}}}, "structure": {"cell": {"a": 4.993, "c": 8.104}, "sites": [["Sr", "1a", 0, 0, 0], ["Ca", "1a", 0, 0, 0.4978], ["Cd", "1b", "1/3", "2/3", 0.3088], ["Cd", "1c", "2/3", "1/3", 0.7905], ["Pb", "1b", "1/3", "2/3", 0.6978], ["Pb", "1c", "2/3", "1/3", 0.2107]], "relaxed_in": "r²SCAN", "starting_structure": "a calculated one from the Open Quantum Materials Database"}, "ground_state": {"method": "r²SCAN", "program": "dft", "energy_above_hull_meV_per_atom": 2, "magnetic_order": "none"}, "notes_on_the_results": {"notes": ["At Sr, Cd1, Cd2, Pb1 and Pb2, a coarser mesh of k-points may change the gradient by up to a quarter, or by 0.04 × 10²¹ V/m² where it is small.", "The remaining notes are on the crystal's structure and ground state.", "Spin–orbit coupling takes the ground state's density of states at the Fermi level from 0.09 to 0.13 per eV per atom."]}, "run_times": {"this_property": ["r²SCAN single point with electric field gradients (6 atoms, 2,890 k-points): 25 s on 16 vCPUs (Intel Xeon).", "r²SCAN single point with electric field gradients (6 atoms, 1,352 k-points): 20 s on 4 vCPUs (AMD EPYC).", "Together these used 8.0 vCPU-minutes."]}}